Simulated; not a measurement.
{"material": "amorphous SiO₂/largely crystalline HfO₂ with an oxide layer of 75% Nb and 25% Ac", "family": "dipole layers between amorphous silica and largely crystalline hafnia", "design": {"dopant": "Ac", "codopant": "Nb", "share": 75}, "added_cations_1e14_per_cm2": {"Ac": 1.81, "Nb": 5.44}, "method": "Learned potentials made this structure. NEP89 quenched the two films, and PET-MAD relaxed them, and then, with every mass set to 25 u, melted the middle of the stack at 5000 K, held it at 3200 K for 4.5 ps, cooled it to 1400 K in 9 ps and then to 100 K, and relaxed it. r²SCAN at 500 eV (PAW, Γ point, dipole correction) then relaxed it for up to 12 steps, towards 0.12 eV/Å. Atoms tagged 0 stayed where the potentials put them, and those tagged 2 moved as one body. The undoped stacks' and crystalline oxides' values were calculated beforehand in the DFT code, with the same PAW files. A threshold shift is the vacuum step of a blank, which is the same stack with a layer of HfO₂, less this stack's.", "check_against_measurements": "This method missed its check: for six elements, differences between mean shifts were 0.32 V off, where 0.25 was allowed and predicting no change gives 0.44. That supports a large change's direction, and not its size. The other quantities are unchecked. No measured shift was compared for Ac. No measured shift was compared for Nb.", "limits": "There is no silicon channel, gate metal or fixed charge, and the layer was put at the interface by hand. The potentials have no explicit long-range electrostatics. PET-MAD's energies favour large dipoles more than r²SCAN's do, so it probably exaggerates differences between layers. The slab's free faces can set its gap. The melt's height is fixed by an assumed volume for each oxide, which the added thickness mostly repeats.", "note": "This is one small glass. Its step scatters from glass to glass by 0.6 to 1.2 V, depending on the layer, so only the mean of many is a prediction. A state's shares are as the DFT code divides it among the atoms, and another division would give other shares.", "zero_of_the_shifts": "The blank only adds HfO₂ to HfO₂, which should shift nothing, yet its vacuum step lies 0.26 ± 0.05 V from that of the stack with no layer, for an unknown cause. So the zero of these shifts is unsure by about that much, and those from the blank were mostly more negative than the measured ones. This layer's mean shift is negative from the blank and positive from the stack with no layer, so the calculation doesn't show which way it moves a threshold.", "threshold_shift_of_all_cells_V": {"mean": -0.181, "standard_error": 0.074, "cells": 128, "mean_from_the_stack_with_no_layer": 0.084}, "r2SCAN": {"vacuum_step_hafnia_less_silica_eV": -1.686, "slab_gap_eV": 2.707, "highest_filled_state_shares": {"O": 0.96, "Si": 0.04, "Hf": 0.0, "Nb": 0.0, "Ac": 0.0}, "lowest_empty_state_shares": {"O": 0.32, "Si": 0.01, "Hf": 0.03, "Nb": 0.64, "Ac": 0.0}, "threshold_shift_V": -0.317, "largest_force_left_eV_per_angstrom": 0.101, "dopants": {"Ac": {"effective_coordination_number": 5.15, "oxygen_bond_angstrom": 2.494, "share_of_its_oxygens_on_Si": 0.42, "share_of_its_oxygens_on_Hf": 0.42}, "Nb": {"effective_coordination_number": 4.59, "oxygen_bond_angstrom": 1.921, "share_of_its_oxygens_on_Si": 0.16, "share_of_its_oxygens_on_Hf": 0.6}}, "Si_O_Si_bridges": 43, "oxygens_on_one_Si": 12, "O_O_bonds": 0}, "structure_from_the_learned_potentials": {"cell_angstrom": [10.5, 10.5, 30.0], "elements": "O O Si O Si Si Si O O O O Si O O O O O O O Si O Si O Si O Si Si O O Si O Si O O O O O Si O O Si O Si Si O O Si O O O O Si Si O O O Si O Si O O O O O O O O Si O Si Si O Hf O O Hf O Hf O O Hf O Hf O O O O O Hf Hf O O Hf O O O O Hf O O Hf O O O O O O O Hf Hf O O O O Hf O Hf O Hf Hf O O Hf Hf Hf O O Hf O O Hf O Hf O O O O Hf O Hf O O O O Nb O Nb O O O Ac O Nb Nb O O O Nb O O O O O O O O Nb O Ac O", "tags": "01110001101101101001010101101101101111000100010111111011000110001001110122111111122221211221121121211211112212212122222112221121222221112211212111111111111111111111111111", "positions_angstrom": [[1.367, 3.552, 9.041], [0.893, 4.729, 11.395], [6.979, 4.686, 9.56], [4.416, 6.633, 12.124], [2.68, 0.043, 7.246], [1.785, 3.06, 7.545], [7.221, 2.867, 5.93], [6.117, 0.628, 13.796], [8.936, 9.14, 11.004], [1.906, 1.447, 7.478], [7.064, 2.687, 12.536], [4.922, 8.162, 11.814], [5.672, 4.278, 8.633], [3.399, 5.064, 15.397], [2.307, 7.315, 13.762], [3.459, 10.0, 8.592], [1.939, 1.778, 13.191], [0.466, 3.497, 6.62], [2.461, 7.602, 8.572], [8.61, 5.152, 19.914], [6.526, 1.433, 5.529], [0.85, 7.697, 13.217], [8.234, 2.994, 7.282], [7.427, 9.58, 10.614], [9.153, 5.465, 6.552], [4.504, 5.168, 11.357], [0.368, 1.348, 12.855], [6.089, 9.77, 6.763], [6.964, 0.456, 11.286], [6.15, 1.362, 12.367], [8.081, 5.749, 8.87], [0.07, 9.35, 10.906], [2.582, 2.695, 11.072], [5.876, 3.805, 6.143], [9.238, 8.34, 16.586], [0.86, 8.161, 11.666], [6.052, 5.244, 10.818], [2.024, 4.04, 10.434], [10.291, 7.312, 7.865], [7.688, 7.738, 7.34], [4.943, 3.433, 7.453], [6.454, 8.391, 11.272], [8.811, 6.591, 7.673], [9.366, 3.856, 6.4], [3.839, 0.305, 6.098], [4.636, 1.572, 11.877], [5.399, 0.698, 6.495], [3.306, 5.079, 10.239], [9.689, 2.269, 12.081], [8.841, 4.663, 12.363], [6.663, 1.544, 19.018], [10.45, 4.834, 12.721], [8.382, 3.213, 11.761], [5.242, 8.067, 8.553], [7.912, 3.501, 10.212], [9.836, 5.783, 15.873], [3.756, 8.474, 9.124], [8.5, 3.417, 5.01], [6.584, 8.789, 7.93], [4.081, 4.109, 12.501], [10.378, 6.392, 13.188], [1.533, 9.385, 6.949], [3.312, 3.668, 7.243], [7.314, 9.8, 8.979], [4.659, 9.864, 17.933], [0.505, 9.265, 9.342], [5.182, 1.82, 7.685], [5.516, 9.776, 14.422], [0.306, 3.903, 13.955], [3.404, 2.506, 12.506], [1.046, 8.33, 8.128], [0.469, 0.167, 11.733], [8.494, 9.569, 23.455], [4.996, 0.504, 24.983], [2.546, 8.974, 18.939], [8.688, 0.4, 18.942], [1.5, 9.347, 21.291], [3.155, 4.139, 17.184], [8.491, 9.076, 21.399], [4.956, 9.382, 20.96], [10.298, 2.715, 20.885], [10.241, 5.437, 23.174], [1.49, 4.318, 23.459], [3.244, 0.181, 23.171], [3.242, 5.428, 23.164], [6.342, 6.807, 19.191], [10.244, 0.186, 23.163], [1.923, 2.755, 16.23], [1.494, 5.374, 19.704], [6.744, 6.904, 24.556], [1.492, 0.503, 24.984], [1.506, 1.525, 21.209], [1.445, 0.156, 19.71], [1.489, 2.945, 24.934], [3.922, 7.642, 16.154], [5.146, 1.546, 21.037], [4.989, 2.946, 24.937], [4.966, 5.488, 19.786], [3.242, 2.902, 22.977], [3.247, 6.463, 19.389], [6.831, 2.735, 20.82], [8.491, 5.757, 24.99], [4.001, 2.371, 14.148], [1.541, 4.028, 21.308], [3.123, 3.874, 19.299], [10.134, 9.548, 19.409], [10.242, 8.16, 22.977], [6.743, 8.158, 22.973], [6.76, 8.016, 20.747], [10.244, 6.907, 24.562], [4.993, 5.755, 24.979], [1.948, 0.06, 16.433], [10.244, 2.91, 22.976], [8.504, 4.086, 21.37], [3.244, 6.902, 24.552], [3.243, 8.154, 22.968], [10.244, 1.653, 24.557], [6.745, 0.185, 23.166], [6.744, 1.651, 24.561], [3.29, 2.572, 20.879], [7.011, 9.606, 19.38], [8.494, 0.503, 24.983], [1.493, 9.568, 23.455], [3.243, 1.651, 24.562], [10.19, 8.028, 20.848], [7.106, 4.364, 19.503], [8.492, 8.198, 24.929], [3.157, 7.923, 20.832], [4.992, 8.196, 24.927], [8.495, 2.945, 24.931], [4.992, 4.313, 23.458], [6.744, 5.433, 23.167], [8.493, 4.32, 23.461], [8.544, 1.578, 20.728], [4.294, 2.327, 16.884], [1.473, 6.804, 21.22], [1.495, 8.197, 24.928], [4.994, 9.567, 23.455], [5.014, 4.038, 21.254], [10.491, 9.882, 15.829], [1.495, 5.756, 24.985], [5.046, 4.893, 17.755], [6.738, 2.906, 22.98], [6.994, 6.641, 16.39], [6.981, 5.211, 17.41], [7.7, 3.864, 16.433], [3.307, 1.548, 15.603], [3.859, 8.64, 10.716], [1.258, 8.194, 16.69], [8.569, 6.603, 20.744], [10.049, 3.246, 16.016], [6.741, 8.959, 14.966], [5.32, 0.224, 19.482], [3.969, 6.547, 14.528], [8.693, 5.788, 18.305], [9.308, 0.556, 17.024], [4.932, 6.897, 21.272], [3.114, 9.058, 17.052], [1.419, 5.137, 17.613], [4.738, 8.857, 13.263], [5.706, 6.24, 14.232], [10.093, 4.353, 19.648], [4.223, 10.208, 15.396], [0.036, 1.579, 19.143], [10.479, 8.702, 14.156], [3.322, 0.998, 19.479], [10.294, 6.936, 17.21], [0.247, 6.967, 19.118], [8.01, 7.131, 14.381], [10.346, 0.922, 14.38]]}, "structure_after_r2SCAN": {"cell_angstrom": [10.5, 10.5, 30.0], "elements": "O O Si O Si Si Si O O O O Si O O O O O O O Si O Si O Si O Si Si O O Si O Si O O O O O Si O O Si O Si Si O O Si O O O O Si Si O O O Si O Si O O O O O O O O Si O Si Si O Hf O O Hf O Hf O O Hf O Hf O O O O O Hf Hf O O Hf O O O O Hf O O Hf O O O O O O O Hf Hf O O O O Hf O Hf O Hf Hf O O Hf Hf Hf O O Hf O O Hf O Hf O O O O Hf O Hf O O O O Nb O Nb O O O Ac O Nb Nb O O O Nb O O O O O O O O Nb O Ac O", "tags": "01110001101101101001010101101101101111000100010111111011000110001001110122111111122221211221121121211211112212212122222112221121222221112211212111111111111111111111111111", "positions_angstrom": [[1.367, 3.552, 9.041], [1.117, 4.62, 11.399], [7.009, 4.665, 9.536], [4.542, 6.649, 12.107], [2.68, 0.043, 7.246], [1.785, 3.06, 7.545], [7.221, 2.867, 5.93], [6.276, 0.687, 13.799], [8.995, 9.039, 10.991], [1.906, 1.447, 7.478], [7.215, 2.737, 12.537], [5.001, 8.191, 11.781], [5.672, 4.278, 8.633], [3.791, 5.048, 15.292], [2.572, 7.322, 13.704], [3.459, 10.0, 8.592], [2.033, 1.864, 12.794], [0.466, 3.497, 6.62], [2.461, 7.602, 8.572], [9.096, 5.172, 19.828], [6.526, 1.433, 5.529], [1.103, 7.633, 13.163], [8.234, 2.994, 7.282], [7.513, 9.571, 10.597], [9.153, 5.465, 6.552], [4.584, 5.192, 11.313], [0.494, 1.359, 12.756], [6.089, 9.77, 6.763], [7.174, 0.457, 11.318], [6.335, 1.39, 12.356], [8.081, 5.749, 8.87], [0.125, 9.283, 10.91], [2.971, 2.714, 10.772], [5.876, 3.805, 6.143], [9.698, 8.259, 16.538], [0.967, 8.088, 11.61], [6.132, 5.248, 10.798], [2.198, 4.035, 10.342], [10.291, 7.312, 7.865], [7.688, 7.738, 7.34], [4.943, 3.433, 7.453], [6.504, 8.408, 11.199], [8.811, 6.591, 7.673], [9.366, 3.856, 6.4], [3.839, 0.305, 6.098], [4.838, 1.564, 11.82], [5.399, 0.698, 6.495], [3.393, 5.181, 10.186], [9.771, 2.218, 11.982], [9.049, 4.665, 12.253], [7.166, 1.545, 18.936], [10.647, 4.75, 12.685], [8.511, 3.223, 11.696], [5.242, 8.067, 8.553], [7.96, 3.484, 10.169], [10.274, 5.679, 15.838], [3.756, 8.474, 9.124], [8.5, 3.417, 5.01], [6.584, 8.789, 7.93], [4.171, 4.113, 12.445], [10.677, 6.293, 13.197], [1.533, 9.385, 6.949], [3.312, 3.668, 7.243], [7.314, 9.8, 8.979], [5.104, 9.901, 17.853], [0.505, 9.265, 9.342], [5.182, 1.82, 7.685], [5.75, 9.782, 14.374], [0.432, 3.745, 13.871], [3.546, 2.489, 12.329], [1.046, 8.33, 8.128], [0.507, 0.093, 11.727], [9.007, 9.583, 23.365], [5.509, 0.518, 24.892], [3.025, 8.984, 18.877], [9.147, 0.386, 18.919], [2.01, 9.392, 21.198], [3.596, 4.208, 17.112], [8.999, 9.117, 21.3], [5.439, 9.412, 20.866], [10.79, 2.739, 20.79], [10.755, 5.451, 23.084], [2.003, 4.332, 23.369], [3.757, 0.195, 23.081], [3.756, 5.442, 23.074], [6.856, 6.806, 19.116], [10.757, 0.2, 23.073], [2.299, 2.795, 16.321], [1.981, 5.437, 19.655], [7.257, 6.918, 24.466], [2.005, 0.517, 24.894], [1.992, 1.555, 21.101], [1.933, 0.201, 19.59], [2.003, 2.959, 24.844], [4.302, 7.637, 16.069], [5.631, 1.566, 20.938], [5.502, 2.96, 24.847], [5.456, 5.531, 19.736], [3.755, 2.916, 22.887], [3.748, 6.504, 19.35], [7.319, 2.737, 20.73], [9.004, 5.77, 24.9], [3.995, 2.271, 14.038], [2.039, 4.055, 21.237], [3.559, 3.911, 19.216], [10.643, 9.575, 19.328], [10.756, 8.174, 22.887], [7.256, 8.172, 22.883], [7.272, 8.024, 20.656], [10.757, 6.921, 24.472], [5.506, 5.769, 24.889], [2.293, 0.111, 16.506], [10.757, 2.924, 22.886], [8.999, 4.106, 21.282], [3.757, 6.915, 24.462], [3.756, 8.168, 22.878], [10.758, 1.667, 24.467], [7.258, 0.199, 23.076], [7.257, 1.665, 24.471], [3.773, 2.604, 20.78], [7.481, 9.598, 19.299], [9.008, 0.517, 24.893], [2.006, 9.582, 23.365], [3.757, 1.665, 24.472], [10.699, 8.064, 20.755], [7.598, 4.367, 19.424], [9.006, 8.212, 24.839], [3.658, 7.972, 20.751], [5.506, 8.21, 24.836], [9.008, 2.959, 24.841], [5.506, 4.327, 23.368], [7.257, 5.447, 23.077], [9.007, 4.334, 23.371], [9.035, 1.593, 20.686], [4.777, 2.442, 16.741], [1.976, 6.846, 21.159], [2.009, 8.211, 24.838], [5.508, 9.581, 23.365], [5.506, 4.052, 21.169], [10.872, 9.817, 15.798], [2.009, 5.77, 24.895], [5.475, 4.951, 17.708], [7.251, 2.92, 22.89], [7.377, 6.647, 16.322], [7.402, 5.224, 17.346], [8.027, 3.846, 16.364], [3.642, 1.575, 15.651], [3.886, 8.641, 10.719], [1.698, 8.212, 16.593], [9.051, 6.625, 20.661], [10.325, 3.052, 15.99], [6.997, 8.979, 14.864], [5.789, 0.232, 19.381], [4.285, 6.555, 14.419], [9.169, 5.764, 18.207], [9.702, 0.509, 16.982], [5.455, 6.934, 21.207], [3.507, 9.053, 16.967], [1.931, 5.335, 17.552], [4.897, 8.9, 13.232], [6.016, 6.312, 14.101], [10.593, 4.39, 19.579], [4.486, 10.189, 15.395], [0.489, 1.614, 19.049], [10.763, 8.66, 14.106], [3.809, 1.058, 19.373], [10.767, 6.821, 17.141], [0.69, 6.985, 19.07], [8.371, 7.171, 14.316], [10.66, 0.903, 14.331]]}, "run_times": ["melt and quench of 2 cells with the learned potential PET-MAD, 64 runs (170 atoms): 3,037 to 6,193 s each on 4 vCPUs (AMD EPYC, Intel Xeon).", "r²SCAN relaxation, 128 runs (170 atoms): 350 to 2,711 s each on 16 vCPUs (AMD EPYC, Intel Xeon).", "HSE06 single point, 4 runs (170 atoms): 1,071 to 3,193 s each on 16 vCPUs (AMD EPYC, Intel Xeon)."]}